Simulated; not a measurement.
{"formula": "ErMoB4", "space_group": "Pbam", "property": "band gap under pressure", "method": {"name": "r²SCAN, from cells of slightly less and more volume with the shape and atoms relaxed, at 0 K", "program": "our DFT code", "known_error": "In our tests of r²SCAN on nine mostly stiff crystals without moments, the gap's dE/d ln V was on average 1.0 eV from the measured one and its dE/dP 7 meV per GPa, though a soft crystal's error per GPa can be many times that; none of those tests used our PAW files with 4f in the core."}, "notes": ["With 4f held in the core, the band edges are those of the other electrons, and the real crystal may have a 4f level between them.", "The remaining notes are on the crystal's structure and ground state.", "Er is calculated as trivalent, with its 4f electrons held in the core, so their moment and levels are left out. Its PAW file is pslibrary's, regenerated with an added f projector that was set by agreement with VASP.", "In an intermetallic compound, boride, carbide or silicide of a transition metal, the gap in r²SCAN can be too wide as well as too narrow."], "caution": "Some of these results are doubtful; see the notes after them.", "structure": {"cell": {"a": 5.993, "b": 11.574, "c": 3.6}, "sites": [["Er", "4g", 0.1277, 0.1494, 0], ["Mo", "4g", 0.1293, 0.4167, 0], ["B", "4h", 0.0235, 0.694, 0.5], ["B", "4h", 0.1144, 0.5478, 0.5], ["B", "4h", 0.1329, 0.9682, 0.5], ["B", "4h", 0.2127, 0.8137, 0.5]], "relaxed_in": "r²SCAN", "starting_structure": "a calculated one from the Materials Project"}, "values": {"gap_slope_with_pressure_meV_per_GPa": -4.8, "gap_slope_with_log_volume_eV": 1.09, "least_direct_gap_slope_with_log_volume_eV": 0.76, "hydrostatic_bulk_modulus_GPa": 227}, "ground_state": {"method": "r²SCAN", "program": "our DFT code", "energy_above_hull_meV_per_atom": 0, "band_gap_eV": 0.33, "magnetic_order_without_4f_moments": "none"}, "notes_on_the_results": {"notes": ["With 1% less and more volume (steps of 0.01 in ln V), and the shape and atoms relaxed, the pressure changes by +2.31 and −2.22 GPa, which is a bulk modulus of 227 GPa. Each 1% of volume changes a by 0.32%, b by 0.32% and c by 0.36%.", "The r²SCAN gap changes by −11 meV when squeezed and by +11 meV when stretched, so dE/d ln V is 1.09 eV and dE/dP is −4.8 meV per GPa.", "The least direct gap changes by −8 meV when squeezed and by +8 meV when stretched, so its dE/d ln V is 0.76 eV and its dE/dP is −3.3 meV per GPa.", "A slope of under 1 eV in the volume is within the method's error, so even its sign is unsure."]}, "run_times": {"this_property": ["Our DFT code, r²SCAN relaxation in a fixed cell, 6 runs (24 atoms, 160 k-points): from 13 s (1 step) to 31 s (5 steps) on 16 vCPUs (AMD EPYC), summing to 2.2 min.", "Our DFT code, r²SCAN single point with band energies, 3 runs (24 atoms, bands at 41 k-points): from 9 s (135 k-points) to 11 s (96 k-points) on 16 vCPUs (AMD EPYC), summing to 30 s.", "Together these used 44 vCPU-minutes."]}}